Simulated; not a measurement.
{"material": "Zn0.67Mg0.33O with S on 4.17% of the anion sites, stress-free", "wanted": "its permittivity, stiffness and piezoelectric constants", "series": ["Zn0.67Mg0.33O with n S on anion sites, in a cell of 48 formula units, stress-free: the number n changes"], "method": "Plane-wave PAW DFT in our DFT code, at 0 K, in a neutral periodic cell of 48 formula units, Zn32Mg16O46S2, with a smooth cutoff centred at 570 eV (510 in HSE06). Structures were searched with the learned potential PET-MAD, and relaxed on the forces of r²SCAN+rVV10. The cations are in one fixed quasi-random arrangement. Vacancies and guest anions are on the lowest sites that a search of the stress-free phase found. The cell's a and c are relaxed, and it keeps its hexagonal shape. Values in r²SCAN, PBEsol, LDA and HSE06 are each relaxed again in that functional, on its own lattice. Gaps are between the last filled and the first empty level on four k-points that include Γ, after a search for lower electronic states. Optical permittivities and Born charges are by perturbation theory, on k-points that our DFT code refines. The ions' harmonic response, the stiffness and the Berry phases are by finite differences on a shifted 2×2×2 k-mesh, and in HSE06 on those four points.", "definitions": "Permittivities are relative and at fixed strain, stiffnesses are at fixed field, and piezoelectric constants are the proper ones. All are those of one domain, with no part from moving walls, hopping defects or a change of phase. Axis 3 is c, from a cation to the anion that it bonds along c, and the tensors are averaged about it. d33f = e33/C33 and e31f = e31 − e33·C13/C33 are a clamped film's, kt² = e33²/(e33² + ε₀·ε33·C33), and the sound speed is the longitudinal one at open circuit. The effective polar frequency is that at which one vibration with all the Born charges' strength would give the ions' part of the permittivity. The shifts are means along axis 3, for a field or a strain along it, and linearity is tested only there. Coordinations are Hoppe's effective ones.", "known_errors": ["Mean errors of r²SCAN+rVV10 against measurements at room temperature, with marks that were set beforehand: undoped wurtzites' stiffness, 5% on 15 values (mark 10%); undoped wurtzites' piezoelectric constants, 17% on 6 values (mark 20%); undoped wurtzites' static permittivity, 8% on 5 values (mark 15%); d33 in wurtzite alloys other than AlScN, 57% on 4 values (mark 30%), which misses; their gain in d33, 37% on 6 changes with doping (mark 50%); wurtzites' optical permittivity, 12% on 11 values (mark 10%) and 37% on 5 changes with doping (mark 50%), which misses.", "For ZnO and its alloys alone, the sizes were off by these amounts: static permittivity +12 to +18% (2 values); constants e +9 to +43% (3 values); constants d +71 to +122% (2 values); stiffness −19 to +14% (5 values); optical permittivity +13 to +20% (7 values).", "Most alloys' measured values are films' or resonators', and laboratories differ by up to about half, so that error may not all be the method's. Strained films, GaN's piezoelectric constants and hosts other than AlN, GaN and ZnO weren't checked against measurements.", "Against denser k-meshes, in three alloys, the semilocal permittivities, stiffnesses and e33 moved by 0.2% at most, and the shears' e by under 2%.", "In 8 polar cells VASP, along our DFT code's patterns of shifts, differed on average by 12.6% in the ions' part of ε33, 1.2% in e33 and 0.3% in C33.", "In 12 nitride alloys, the standard deviation between two or three quasi-random arrangements was 0 to 8% in e33, 1 to 12% in d33f and 0 to 5% in ε33."], "phases": {"wurtzite": {"static_permittivity_33": {"r²SCAN+rVV10": 8.47, "r²SCAN": 8.56, "PBEsol": 9.26, "LDA": 8.75, "HSE06": 8.3}, "static_permittivity_11": {"r²SCAN+rVV10": 7.41, "r²SCAN": 7.49, "PBEsol": 8.14, "LDA": 7.73, "HSE06": 7.22}, "optical_permittivity_33": {"r²SCAN+rVV10": 3.83, "r²SCAN": 3.8, "PBEsol": 4.31, "LDA": 4.22, "HSE06": 3.5}, "optical_permittivity_11": {"r²SCAN+rVV10": 3.75, "r²SCAN": 3.73, "PBEsol": 4.21, "LDA": 4.12, "HSE06": 3.43}, "e33_C_per_m2": {"r²SCAN+rVV10": 1.45, "r²SCAN": 1.39, "PBEsol": 1.39, "LDA": 1.46, "HSE06": 1.31}, "e31_C_per_m2": {"r²SCAN+rVV10": -0.64, "r²SCAN": -0.61, "PBEsol": -0.62, "LDA": -0.65, "HSE06": -0.57}, "e15_C_per_m2": {"r²SCAN+rVV10": -0.47, "r²SCAN": -0.45, "PBEsol": -0.45, "LDA": -0.48, "HSE06": -0.41}, "d33_pm_per_V": {"r²SCAN+rVV10": 15.5, "r²SCAN": 14.1, "PBEsol": 15.0, "LDA": 15.0, "HSE06": 12.5}, "d31_pm_per_V": {"r²SCAN+rVV10": -7.1, "r²SCAN": -6.5, "PBEsol": -6.9, "LDA": -7.0, "HSE06": -5.7}, "d15_pm_per_V": {"r²SCAN+rVV10": -11.1, "r²SCAN": -10.3, "PBEsol": -11.3, "LDA": -11.6, "HSE06": -8.9}, "d33f_pm_per_V": {"r²SCAN+rVV10": 7.65, "r²SCAN": 7.27, "PBEsol": 7.55, "LDA": 7.33, "HSE06": 6.85}, "e31f_C_per_m2": {"r²SCAN+rVV10": -1.44, "r²SCAN": -1.34, "PBEsol": -1.36, "LDA": -1.46, "HSE06": -1.22}, "thickness_coupling_kt2_percent": {"r²SCAN+rVV10": 12.9, "r²SCAN": 11.7, "PBEsol": 11.3, "LDA": 12.1, "HSE06": 10.9}, "C33_GPa": {"r²SCAN+rVV10": 190, "r²SCAN": 191, "PBEsol": 184, "LDA": 199, "HSE06": 191}, "C11_GPa": {"r²SCAN+rVV10": 202, "r²SCAN": 201, "PBEsol": 191, "LDA": 207, "HSE06": 202}, "C12_GPa": {"r²SCAN+rVV10": 119, "r²SCAN": 114, "PBEsol": 111, "LDA": 123, "HSE06": 110}, "C13_GPa": {"r²SCAN+rVV10": 105, "r²SCAN": 101, "PBEsol": 98, "LDA": 110, "HSE06": 96}, "C44_GPa": {"r²SCAN+rVV10": 42, "r²SCAN": 43, "PBEsol": 40, "LDA": 42, "HSE06": 46}, "sound_speed_along_c_km_per_s": {"r²SCAN+rVV10": 6.79, "r²SCAN": 6.78, "PBEsol": 6.63, "LDA": 6.81, "HSE06": 6.78}, "gap_eV": {"r²SCAN+rVV10": 1.97, "r²SCAN": 2.0, "PBEsol": 1.42, "LDA": 1.51, "HSE06": 3.06}, "lattice_constants_A": {"r²SCAN+rVV10": [3.262, 5.194], "r²SCAN": [3.27, 5.212], "PBEsol": [3.267, 5.214], "LDA": [3.227, 5.153], "HSE06": [3.279, 5.221]}, "what_explains_them_in_r²SCAN+rVV10": {"c_over_a": 1.592, "mean_u": 0.3831, "least_and_most_buckling_of_a_column_A": [0.46, 0.63], "volume_per_cation_site_A3": 23.93, "density_g_per_cm3": 4.744, "by_element": {"Zn": {"coordination": 3.9, "bond_A": 1.981, "bader_charge_e": 1.26, "born_charge_11_33_e": [2.01, 2.05], "shift_against_O_pm_per_MV_per_cm": 0.31, "shift_against_O_pm_per_percent_of_strain": 1.28}, "Mg": {"coordination": 4.0, "bond_A": 1.968, "bader_charge_e": 1.74, "born_charge_11_33_e": [1.91, 2.01], "shift_against_O_pm_per_MV_per_cm": 0.28, "shift_against_O_pm_per_percent_of_strain": 1.57}, "O": {"coordination": 4.0, "bond_A": 1.972, "bader_charge_e": -1.43, "born_charge_11_33_e": [-2.0, -2.06]}, "S": {"coordination": 4.0, "bond_A": 2.252, "bader_charge_e": -1.02, "born_charge_11_33_e": [-1.44, -1.56], "shift_against_O_pm_per_MV_per_cm": 0.06, "shift_against_O_pm_per_percent_of_strain": -0.51}}, "vacancies'_and_guest_anions'_sites": [{"what": "S", "bonded_sites": ["Zn", "Zn", "Zn", "Zn"]}, {"what": "S", "bonded_sites": ["Zn", "Zn", "Zn", "Zn"]}], "effective_polar_frequency_11_33_per_cm": [434, 399], "ions'_part_of_the_permittivity_33": {"linear": 4.64, "between fields of ±1 MV/cm": 4.64}, "with_the_ions_clamped": {"e33_C_per_m2": -0.48, "C33_GPa": 286}, "ions'_part_of_e33_C_per_m2": {"linear": 1.93, "between strains of ±0.5%": 1.93}}}}, "changes": {"from": "ZnO with Mg on 33.3% of the cation sites, stress-free", "the wurtzite phase's static permittivity along c": {"r²SCAN+rVV10": 0.25, "r²SCAN": 0.24, "PBEsol": 0.24, "LDA": 0.26, "HSE06": 0.24, "methods_agree_on_the_sign": "yes"}, "the wurtzite phase's e33, in C/m²": {"r²SCAN+rVV10": 0.0, "r²SCAN": 0.0, "PBEsol": 0.01, "LDA": 0.01, "HSE06": 0.0, "methods_agree_on_the_sign": "too close to tell"}, "the wurtzite phase's d33 with its plane clamped, in pm/V": {"r²SCAN+rVV10": 0.3, "r²SCAN": 0.23, "PBEsol": 0.29, "LDA": 0.31, "HSE06": 0.2, "methods_agree_on_the_sign": "yes"}, "the wurtzite phase's thickness coupling kt², in %": {"r²SCAN+rVV10": 0.1, "r²SCAN": 0.0, "PBEsol": 0.1, "LDA": 0.2, "HSE06": 0.0, "methods_agree_on_the_sign": "too close to tell"}, "the wurtzite phase's C33, in GPa": {"r²SCAN+rVV10": -7, "r²SCAN": -6, "PBEsol": -6, "LDA": -7, "HSE06": -7, "methods_agree_on_the_sign": "yes"}}, "r²SCAN+rVV10_structure_of_the_wurtzite_phase": {"cell_A": [[9.785, 0.0, 0.0], [0.0, 11.299, 0.0], [0.0, 0.0, 10.388]], "fractional_positions": {"Zn": "0.0016 0.0015 0.9907; 0.1703 0.2448 0.0025; 0.0010 0.1642 0.2509; 0.0205 0.0129 0.5091; 0.1709 0.2571 0.5009; 0.0006 0.1742 0.7498; 0.1891 0.4067 0.7628; 0.9972 0.6677 0.2413; 0.1647 0.9186 0.2514; 0.0010 0.4927 0.4719; 0.0045 0.6869 0.7604; 0.1712 0.9200 0.7529; 0.3344 0.1664 0.2541; 0.5004 0.4168 0.2532; 0.4970 0.2537 0.5026; 0.3390 0.5038 0.0044; 0.4985 0.7499 0.0027; 0.5027 0.9172 0.2504; 0.5014 0.7486 0.4999; 0.4960 0.9105 0.7535; 0.8316 0.2448 0.0036; 0.6649 0.1635 0.2516; 0.6467 0.0092 0.5106; 0.8320 0.2496 0.4984; 0.6619 0.1679 0.7530; 0.8122 0.4053 0.7631; 0.6604 0.5010 0.0038; 0.8333 0.9168 0.2239; 0.6686 0.4936 0.5003; 0.8348 0.7261 0.5109; 0.6640 0.6639 0.7510; 0.8332 0.9227 0.7454", "Mg": "0.1692 0.4156 0.2393; 0.0003 0.4997 0.9940; 0.1679 0.7524 0.0042; 0.1625 0.7517 0.4973; 0.3331 0.0003 0.0039; 0.4986 0.2520 0.0030; 0.3341 0.0001 0.4997; 0.3367 0.1622 0.7516; 0.4988 0.4169 0.7507; 0.3346 0.6695 0.2536; 0.3318 0.5019 0.4999; 0.3315 0.6664 0.7498; 0.6648 0.0008 0.9910; 0.8310 0.4140 0.2396; 0.8315 0.7503 0.9913; 0.6680 0.6677 0.2507", "O": "0.0035 0.0017 0.1818; 0.1679 0.2471 0.1922; 0.0048 0.1744 0.4427; 0.1740 0.4164 0.4287; 0.0047 0.0052 0.6989; 0.1738 0.2459 0.6924; 0.0005 0.1700 0.9401; 0.1727 0.4144 0.9524; 0.9997 0.4978 0.1864; 0.1686 0.7513 0.1935; 0.0020 0.6626 0.4327; 0.1716 0.9183 0.4418; 0.1702 0.7564 0.6890; 0.0026 0.6701 0.9485; 0.1698 0.9167 0.9429; 0.3342 0.0003 0.1936; 0.4995 0.2508 0.1926; 0.3339 0.1662 0.4450; 0.4972 0.4180 0.4440; 0.3364 0.9996 0.6896; 0.4973 0.2515 0.6944; 0.3368 0.1644 0.9414; 0.4987 0.4159 0.9402; 0.3359 0.5037 0.1943; 0.5010 0.7500 0.1941; 0.3308 0.6680 0.4438; 0.4953 0.9155 0.4415; 0.3383 0.5010 0.6906; 0.4989 0.7471 0.6913; 0.3313 0.6683 0.9408; 0.4970 0.9158 0.9435; 0.6629 0.0016 0.1804; 0.8328 0.2453 0.1934; 0.6611 0.1707 0.4426; 0.8294 0.4123 0.4292; 0.6593 0.0012 0.7005; 0.8281 0.2451 0.6902; 0.6632 0.1685 0.9429; 0.8282 0.4141 0.9523; 0.6648 0.5014 0.1932; 0.8303 0.7473 0.1797; 0.6648 0.6595 0.4417; 0.6616 0.4980 0.6916; 0.8301 0.7523 0.7006; 0.6637 0.6659 0.9417; 0.8327 0.9181 0.9389", "S": "0.9998 0.4980 0.6909; 0.8342 0.9158 0.4414"}}, "run_times": ["one phase's search with PET-MAD, and its r²SCAN+rVV10 relaxations in our DFT code, 2 runs (96 atoms): 669 to 1,889 s each on 8 vCPUs (Intel Xeon).", "r²SCAN+rVV10 relaxations and responses to fields and strains, for 1 phase, in our DFT code (96 atoms): 112 s on one H100.", "the phases relaxed again in r²SCAN, in our DFT code, with steps from PET-MAD (96 atoms): 43 s on 8 vCPUs (AMD EPYC).", "r²SCAN relaxations and responses to fields and strains, for 1 phase, in our DFT code (96 atoms): 74 s on one H100.", "the phases relaxed again in PBEsol, in our DFT code, with steps from PET-MAD (96 atoms): 45 s on 8 vCPUs (AMD EPYC).", "PBEsol relaxations and responses to fields and strains, for 1 phase, in our DFT code (96 atoms): 68 s on one H100.", "the phases relaxed again in LDA, in our DFT code, with steps from PET-MAD (96 atoms): 116 s on 8 vCPUs (Intel Xeon).", "LDA relaxations and responses to fields and strains, for 1 phase, in our DFT code (96 atoms): 61 s on one H100.", "HSE06 relaxations and responses to fields and strains, for 1 phase, in our DFT code (96 atoms): 238 s on one H100."]}